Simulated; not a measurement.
{"material": "amorphous Ta₇₃Zn₁₈W₉ oxide", "family": "optical oxide films and glasses", "design": {"base": "Ta", "second": "W", "second_percent": 9, "third": "Zn", "third_percent": 18, "fourth": null, "fourth_percent": 0}, "nominal_atomic_percent": {"O": 69.47, "Ta": 22.29, "W": 2.75, "Zn": 5.5}, "method": "One cell of this glass, which learned potentials quenched from the melt and DFT then relaxed. One cell's values scatter about the glass's. Springs kept the hot anions from pairing. So fast a quench leaves more disorder than a real glass has, and the composition may really crystallise or unmix. VASP then calculated the cells in r²SCAN+rVV10 at one k-point, without spin. A cell counts as relaxed if no force is over 0.15 eV/Å. A learned potential proposes how the ions follow a strain or a field, and directions in which it slides are pinned. That can leave one cell's modulus a fifth too high. The moduli are Voigt's averages, an upper bound. Neighbours are counted within 1.32 times the cation's usual distance to its three nearest anions, and their means are over the cations. The mean bond length averages each kind of bond's median. The formation energy is from the elements' crystals and molecules, whose runs had their own cutoff and k-meshes, with no correction. The electrons' responses are plain r²SCAN's. The spectrum is of independent electrons on a finer mesh, with the empty bands raised by HSE06's shift. Tauc's line is fitted where α is 30,000 to 200,000 per cm, and no gap is given where it ends well below the cells' lowest transitions. The index is at 633 nm, from ε∞ in a finite field, with that spectrum's dispersion.", "check_against_measurements": {"summary": "Against measurements on dense films and bulk glasses of oxides and oxynitrides, this method's mean error, and its root-mean-square error in a change, were: density 1% low and 5% (45 cases); Young's modulus 18% low and 21% (29 cases); index 1% high and 3% (34 cases); dielectric constant κ 3% low and 37% (76 cases); Tauc gap 13% low and 23% (31 cases, and 1 with no value). Over amorphous materials of all sorts, they were 1% high and 2% for 50 bond lengths, and 1% high and 13% for 53 coordination numbers. No formation energy or thermal conductivity was compared.", "properties": {"density": {"bar": "met", "least_change_taken_as_resolved": "12%"}, "Young's modulus": {"bar": "missed, with an error in a change of 21% (23% among films), against a bar of 11% and 64% for predicting no change", "least_change_taken_as_resolved": "26%"}, "refractive index": {"bar": "missed, with an error in a change of 4.1% among films, against a bar of 3.5% and 19% for predicting no change", "least_change_taken_as_resolved": "7%"}, "dielectric constant κ": {"bar": "missed, with an error in a change of 37% (45% among films), against a bar of 15% and 90% for predicting no change", "least_change_taken_as_resolved": "57%"}, "Tauc gap": {"bar": "missed, with an error in a change of 23%, against a bar of 9% and 39% for predicting no change", "least_change_taken_as_resolved": "26%"}, "mean bond length": {"bar": "missed, with an error in a change of 2.7% among films, against a bar of 2% and 22% for predicting no change", "least_change_taken_as_resolved": "4%"}, "mean coordination number": {"bar": "missed, with an error in a change of 13% (15% among films), against a bar of 10% and 69% for predicting no change", "least_change_taken_as_resolved": "17%"}}}, "atoms_in_the_cell": {"O": 69, "Ta": 22, "W": 3, "Zn": 5}, "density_g_per_cm3": 7.218, "youngs_modulus_gpa": 90.565, "mean_coordination": 5.5, "mean_bond_length_angstrom": 1.964, "formation_energy_ev_per_atom": -2.777, "static_dielectric_constant": 18.484, "refractive_index": 2.079, "tauc_gap_ev": 4.448, "bulk_modulus_gpa": 79.015, "shear_modulus_gpa": 34.594, "electronic_dielectric_constant": 4.139, "hse06_gap_between_levels_at_gamma_ev": 4.278, "failures": [], "structure_from_the_learned_potential": {"cubic_cell_side_angstrom": 11.124, "positions_angstrom": {"O": [[7.817, 1.494, 10.794], [2.134, 8.578, 3.513], [0.382, 6.181, 8.992], [6.389, 7.028, 4.782], [0.438, 6.715, 1.928], [10.199, 10.869, 4.444], [2.062, 11.116, 1.909], [6.714, 9.656, 6.003], [10.804, 6.055, 6.563], [10.772, 5.164, 0.033], [7.567, 5.303, 10.585], [5.398, 8.126, 7.202], [10.11, 2.655, 10.342], [9.083, 2.438, 4.729], [10.945, 1.85, 1.687], [9.373, 10.867, 9.535], [5.202, 0.787, 6.42], [1.072, 6.627, 4.624], [9.91, 7.973, 11.107], [1.553, 4.04, 8.34], [0.671, 2.211, 4.168], [7.452, 9.336, 2.422], [9.051, 8.237, 6.589], [6.759, 4.856, 3.34], [4.872, 5.214, 6.295], [7.937, 1.348, 7.667], [2.039, 4.68, 3.053], [8.62, 1.197, 2.342], [6.868, 3.89, 8.201], [3.709, 9.558, 0.125], [3.49, 9.409, 5.846], [6.83, 10.088, 8.93], [9.066, 6.963, 8.851], [2.642, 2.481, 2.192], [3.396, 1.546, 4.678], [5.901, 1.379, 9.145], [9.441, 10.097, 0.933], [3.68, 6.588, 4.236], [3.62, 4.497, 0.608], [0.681, 8.579, 6.382], [0.763, 0.301, 10.639], [4.343, 10.108, 8.626], [8.464, 5.568, 5.466], [7.025, 6.417, 7.627], [3.546, 1.619, 0.012], [2.376, 4.066, 5.732], [4.529, 9.793, 2.618], [2.287, 6.792, 10.437], [5.226, 1.522, 2.45], [6.066, 3.529, 0.906], [6.003, 10.723, 0.449], [2.708, 6.634, 6.908], [9.639, 4.31, 8.522], [7.181, 8.524, 10.975], [6.386, 0.306, 4.138], [6.345, 2.902, 5.586], [1.377, 3.088, 10.772], [4.05, 5.328, 9.088], [4.154, 3.073, 7.628], [5.548, 6.238, 1.132], [3.205, 7.276, 1.558], [9.775, 7.687, 4.094], [8.389, 6.704, 1.726], [4.484, 3.704, 3.818], [1.083, 9.053, 0.642], [8.725, 3.915, 1.495], [5.021, 7.613, 9.997], [10.36, 4.85, 3.676], [0.073, 8.969, 9.019]], "Ta": [[10.074, 1.376, 3.666], [10.809, 9.851, 10.656], [8.075, 5.273, 8.831], [6.074, 10.698, 2.363], [5.246, 1.777, 4.488], [4.959, 10.001, 6.831], [5.146, 5.497, 4.528], [5.253, 9.488, 10.22], [3.887, 6.217, 10.942], [0.091, 4.149, 9.692], [10.63, 7.433, 7.986], [3.033, 4.645, 7.452], [1.577, 1.563, 0.678], [1.993, 6.524, 2.871], [9.153, 2.248, 0.795], [5.896, 2.401, 7.607], [6.958, 5.122, 1.398], [2.226, 7.885, 5.6], [7.162, 7.831, 6.274], [2.295, 3.077, 4.122], [4.294, 2.793, 1.192], [2.669, 9.391, 1.78]], "W": [[7.754, 0.5, 9.201], [8.432, 8.453, 1.046], [10.083, 6.12, 4.884]], "Zn": [[0.527, 6.994, 11.053], [10.074, 5.423, 1.814], [7.886, 3.86, 4.708], [5.14, 6.552, 8.177], [10.155, 9.246, 5.298]]}}, "structure_relaxed_by_dft": {"cubic_cell_side_angstrom": 11.112, "positions_angstrom": {"O": [[7.779, 1.459, 10.785], [2.15, 8.568, 3.505], [0.416, 6.133, 8.934], [6.237, 7.053, 4.696], [0.403, 6.702, 1.894], [10.159, 10.928, 4.51], [2.091, 11.108, 1.911], [6.8, 9.552, 5.959], [10.754, 6.021, 6.524], [10.704, 5.179, 11.081], [7.54, 5.295, 10.6], [5.48, 8.057, 7.179], [10.073, 2.643, 10.339], [9.028, 2.527, 4.735], [10.895, 1.816, 1.717], [9.382, 10.855, 9.522], [5.252, 0.76, 6.413], [1.009, 6.676, 4.601], [9.913, 7.967, 11.093], [1.553, 3.965, 8.325], [0.615, 2.237, 4.213], [7.465, 9.31, 2.418], [9.102, 8.18, 6.586], [6.748, 4.851, 3.351], [4.876, 5.196, 6.255], [7.938, 1.354, 7.638], [1.942, 4.668, 3.089], [8.54, 1.173, 2.362], [6.86, 3.867, 8.218], [3.74, 9.509, 0.12], [3.568, 9.353, 5.83], [6.857, 10.044, 8.864], [9.088, 6.925, 8.862], [2.561, 2.478, 2.237], [3.396, 1.551, 4.71], [5.901, 1.336, 9.121], [9.454, 10.092, 0.937], [3.579, 6.543, 4.258], [3.578, 4.543, 0.661], [0.719, 8.565, 6.393], [0.773, 0.312, 10.646], [4.392, 10.045, 8.595], [8.357, 5.833, 5.417], [7.047, 6.348, 7.607], [3.537, 1.7, 0.099], [2.391, 4.063, 5.737], [4.552, 9.767, 2.604], [2.294, 6.852, 10.396], [5.23, 1.492, 2.462], [6.042, 3.536, 0.935], [6.011, 10.703, 0.434], [2.713, 6.613, 6.891], [9.621, 4.254, 8.469], [7.199, 8.517, 10.952], [6.374, 0.259, 4.158], [6.321, 2.929, 5.56], [1.341, 3.122, 10.808], [4.027, 5.307, 9.094], [4.161, 3.059, 7.606], [5.534, 6.251, 1.183], [3.191, 7.25, 1.565], [9.792, 7.834, 4.023], [8.38, 6.68, 1.732], [4.441, 3.678, 3.667], [1.107, 9.052, 0.646], [8.706, 3.885, 1.5], [5.066, 7.565, 9.982], [10.222, 4.926, 3.687], [0.089, 8.937, 9.014]], "Ta": [[10.001, 1.419, 3.688], [10.822, 9.836, 10.647], [8.089, 5.249, 8.844], [6.098, 10.688, 2.359], [5.25, 1.751, 4.488], [5.066, 9.931, 6.81], [5.102, 5.489, 4.48], [5.295, 9.453, 10.2], [3.876, 6.253, 10.955], [0.082, 4.115, 9.654], [10.639, 7.412, 7.952], [3.035, 4.627, 7.464], [1.592, 1.571, 0.699], [1.948, 6.507, 2.863], [9.119, 2.204, 0.8], [5.906, 2.378, 7.589], [6.961, 5.139, 1.407], [2.27, 7.883, 5.582], [7.21, 7.687, 6.19], [2.259, 3.055, 4.144], [4.279, 2.873, 1.319], [2.697, 9.381, 1.773]], "W": [[7.757, 0.487, 9.174], [8.445, 8.441, 1.057], [10.073, 6.266, 4.843]], "Zn": [[0.521, 6.972, 10.999], [10.054, 5.382, 1.771], [7.882, 3.992, 4.759], [5.162, 6.503, 8.175], [10.175, 9.304, 5.348]]}}, "run_times": ["melt and quench on the learned potential PET-MAD-S 1.6 (with VASP's single points, to correct its pressure), 6 runs (97 to 101 atoms): 7,798 to 8,790 s each on 4 vCPUs (AMD EPYC).", "r²SCAN+rVV10 relaxation in VASP, 6 runs (97 to 101 atoms): 924 to 3,893 s each on 16 vCPUs (AMD EPYC, Intel Xeon).", "r²SCAN response to a field in VASP, 4 runs (97 to 101 atoms): 2,451 to 6,318 s each on 16 vCPUs (AMD EPYC, Intel Xeon).", "r²SCAN+rVV10 force constants in VASP, 4 runs (97 to 101 atoms): 928 to 3,127 s each on 16 vCPUs (AMD EPYC, Intel Xeon).", "r²SCAN+rVV10 elastic constants in VASP, 6 runs (97 to 101 atoms): 1,688 to 3,969 s each on 16 vCPUs (AMD EPYC, Intel Xeon).", "HSE06 levels in VASP, 4 runs (97 to 101 atoms): 282 to 401 s each on 16 vCPUs (AMD EPYC, Intel Xeon).", "r²SCAN optical spectrum in VASP, 4 runs (97 to 101 atoms): 633 to 1,868 s each on 16 vCPUs (AMD EPYC, Intel Xeon).", "r²SCAN response to a field in VASP (again, by damped steps, as the Born charges had missed their sum rule) (99 atoms): 6,030 s on 16 vCPUs (AMD EPYC)."]}